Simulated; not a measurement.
{"formula": "Ag(AsF6)2", "space_group": "P-1", "property": "surface energy and band edges", "of": {"face": "(0 0 1)", "termination": "F, with F at 0.62 Å and AsF at 1.38 Å beneath it as cut"}, "method": {"name": "r²SCAN+rVV10 on a slab, with HSE06 for the band edges that are marked so", "program": "dft", "known_error": "Magnets with a gap are untested, and on ten faces of other crystals ionisation energies were on average 0.8 eV too low in r²SCAN and 0.4 eV off in HSE06, and up to 1.7 and 1.1 too low."}, "notes": ["The slab was started in the crystal's magnetic order, and no other was tried at the face.", "Layers, chains or molecules can stay where the learned potential left them, with forces under the limit, so the outer atoms' moves are unsure.", "The moments are sizes, for each element's outermost atoms, however deep those lie. Each is within a sphere whose radius is about 0.4 of its atom's shortest bond, so a change in that bond at the face changes the value by that alone.", "The cut breaks no bond between nearest neighbours.", "The slab's atoms weren't shaken in DFT, so any distortion that orders the orbitals at the face may have been missed. In our tests with a U on six faces whose ions have a choice of orbitals, shaking lowered two surface energies, by 12 and 23%.", "The slab is bare and stoichiometric. A learned potential (PET-OMat) chose its cut and starting positions, from which r²SCAN+rVV10 relaxed it, with its middle held. A reconstruction may have been missed.", "The remaining notes are on the crystal's structure and ground state.", "Without a U, the gap in r²SCAN+rVV10 of a compound with moments on an open d shell can be several times too narrow.", "r²SCAN+rVV10 can choose the wrong magnetic order, or give one to a crystal that really has none."], "caution": "Some of these results are doubtful; see the notes after them.", "values": {"surface_energy_J_per_m2": 0.12, "cleavage_energy_meV_per_A2": 14.8, "ionisation_energy_eV": 10.38, "electron_affinity_eV": 9.25, "ionisation_energy_hse06_eV": 11.77, "electron_affinity_hse06_eV": 8.78, "gap_at_face_eV": 1.13, "tensile_surface_stress_averaged_over_directions_N_per_m": 0.0, "outer_atoms_move_out_from_slab_middle_A": {"F": 0.01}, "moment_within_spheres_of_topmost_atoms_μB": {"Ag": 0.61}, "their_moment_within_spheres_in_the_crystal_μB": {"Ag": 0.61}}, "structure": {"cell": {"a": 4.98, "b": 5.142, "c": 8.286, "alpha": 75.84, "beta": 88.8, "gamma": 67.5}, "sites": [["Ag", "1a", 0, 0, 0], ["As", "2i", 0.2451, 0.5225, 0.7332], ["F", "2i", 0.1174, 0.271, 0.2671], ["F", "2i", 0.1862, 0.2899, 0.6383], ["F", "2i", 0.2154, 0.2889, 0.9359], ["F", "2i", 0.2946, 0.7476, 0.5606], ["F", "2i", 0.3119, 0.7319, 0.8654], ["F", "2i", 0.3842, 0.688, 0.2285]], "relaxed_in": "r²SCAN+rVV10", "starting_structure": "a guess, made by putting other elements into another crystal's structure, and relaxing or resizing it with learned potentials", "slab": {"atoms": 45, "thickness_A": 24.0, "surface_cell": {"a": 5.14, "b": 4.98, "gamma": 112.5}}}, "ground_state": {"method": "r²SCAN+rVV10", "program": "dft", "energy_above_hull_meV_per_atom": 0, "magnetic_order": "ferromagnetic", "kind_of_order_is_decided_in_this_method": false}, "notes_on_the_results": {"notes": ["The electron affinity lies outside the usual range, so it may be wrong.", "The remaining notes are on the crystal's structure and ground state.", "The magnetic order is undecided, since the lowest states are too close to rank with confidence."]}, "run_times": {"this_property": ["The learned potential PET-OMat, first guess at the structure, which DFT may not use (15 atoms): 12 s on 4 vCPUs (AMD EPYC).", "The learned potential PET-OMat, screening and relaxations of candidate slabs, 4 runs: from 2.6 min (at most 96 atoms, 1 face) to 8.1 min (at most 96 atoms, 13 faces) on 16 vCPUs (AMD EPYC), summing to 22 min.", "r²SCAN+rVV10 relaxation in a fixed cell, 6 runs (spin-polarised, cell with vacuum): from 30 s (30 atoms, 16 k-points, 5 steps) to 3.2 min (135 atoms, 4 k-points, 6 steps) on 16 vCPUs (AMD EPYC), summing to 8.4 min.", "r²SCAN+rVV10 single point, 13 runs (spin-polarised): from 9 s (15 atoms, 72 k-points) to 3.3 min (135 atoms, 12 k-points, cell with vacuum) on 16 vCPUs, summing to 10 min.", "r²SCAN+rVV10 single point with band energies, 4 runs (spin-polarised): from 6 s (15 atoms, 40 k-points, bands at 1 k-point) to 6.7 min (135 atoms, 12 k-points, bands at 17 k-points, cell with vacuum) on 16 vCPUs (AMD EPYC), summing to 10 min.", "HSE06 single point with band energies (15 atoms, 40 k-points, bands at 2 k-points, spin-polarised): 46 s on 16 vCPUs (AMD EPYC).", "HSE06 single point, 3 runs (spin-polarised, cell with vacuum): from 72 s (30 atoms, 9 k-points) to 9.2 min (90 atoms, 4 k-points) on 16 vCPUs (AMD EPYC), summing to 12 min.", "Together these used 17 vCPU-hours.", "These runs were for 3 cuts of its faces together."]}}